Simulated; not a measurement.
{"formula": "LiTa3O8", "space_group": "C2/c", "property": "relaxed structure and formation energy", "method": {"name": "r²SCAN", "program": "dft", "known_error": "On oxides and halides in our tests, it missed measured formation enthalpies by 0.07 eV per atom and volumes by 1% on average. Its competing phases and elements may have used any of our builds. Put on one zero, their energies agreed within 0.13 meV per atom in nine of ten, but about one magnetic run in fifty ended in another state."}, "notes": ["The values with spin–orbit coupling rest on a further run, with no atom moved. All the others leave it out.", "The hull is built from a list of measured and predicted phases of these elements, in the same method. Most of those were relaxed by a learned potential and then loosely by DFT, which in a few left the potential's cell as it was.", "In our tests the cohesive energies of 22 transition metals missed by 0.4 eV per atom on average, and a compound carries its elements' errors in proportion.", "A label such as Ta1 counts that element's sites, in the structure's order.", "The formation energy is relative to bcc Li, bcc Ta and O₂ molecules.", "In a wide-gap oxide of Ti, V, Nb, Ta, Mo or W, the gap in r²SCAN is typically 0 to 15% below the measured edge of absorption, by our tests."], "caution": "Some of these results are doubtful; see the notes after them.", "values": {"formation_energy_eV_per_atom": -3.04, "energy_above_hull_meV_per_atom": 0, "cohesive_energy_eV_per_atom": 7.05, "band_gap_eV": 3.93, "gap_is_direct": false, "least_direct_gap_eV": 4.02, "density_g_per_cm3": 8.18, "volume_Å3_per_atom": 11.46, "magnetic_order": "none", "formation_energy_with_spin_orbit_eV_per_atom": -3.036, "band_gap_with_spin_orbit_eV": 3.9, "least_direct_gap_with_spin_orbit_eV": 3.99, "dimensions_of_bonding": 3, "is_polar": false, "nearest_neighbours_Å": {"Ta–O": 1.86, "Li–O": 2.09}, "neighbours": {"Li": "6 O (2 at 2.09, 2 at 2.14 and 2 at 2.38 Å) [LiO₆ octahedron, uneven bonds, angles 73 to 107°]", "Ta1 and Ta2": "6 O at 1.86 to 2.27 Å [TaO₆ octahedron, uneven bonds, angles 76 to 104°]", "O1 and O2": "2 Ta at 1.86 to 2.04 Å and 1 Li at 2.14 to 2.38 Å", "O3": "3 Ta (1 at 1.95, 1 at 2.08 and 1 at 2.27 Å)", "O4": "2 Ta at 1.90 and 2.02 Å and 1 Li at 2.09 Å"}, "shortest_distances_of_other_pairs_Å": {"Li–Ta": 3.22, "Ta–Ta": 3.22}, "lowest_mixture_of_other_formulas": [{"formula": "Ta2O5", "space_group": "C2/c", "share_of_atoms": 0.583, "formation_energy_eV_per_atom": -3.09, "structure_is_by_analogy": true}, {"formula": "LiTaO3", "space_group": "R3c", "share_of_atoms": 0.417, "formation_energy_eV_per_atom": -2.946, "structure_is_from": "the Materials Project"}], "energy_above_that_mixture_meV_per_atom": -10}, "measured": ["The calculation began from the structure of COD 9012127 (doi:10.1016/0022-4596(76)90072-4).", "Measured: volume 11.41 Å³/atom (diffraction)."], "structure": {"cell": {"a": 9.429, "b": 11.566, "c": 5.045, "beta": 90.94}, "sites": [["Li", "4e", 0, 0.1572, 0.25], ["Ta", "4e", 0, 0.6692, 0.25], ["Ta", "8f", 0.2406, 0.0868, 0.7463], ["O", "8f", 0.1166, 0.3219, 0.0754], ["O", "8f", 0.1167, 0.1969, 0.6048], ["O", "8f", 0.1325, 0.4365, 0.5817], ["O", "8f", 0.1461, 0.0491, 0.064]], "relaxed_in": "r²SCAN", "before_relaxation": {"source": "a measured one from the Crystallography Open Database", "space_group": "C2/c", "cell": {"a": 9.413, "b": 11.522, "c": 5.05, "beta": 91.05}, "sites": [["Li", "4e", 0, 0.1966, 0.25], ["Ta", "4e", 0, 0.6701, 0.25], ["Ta", "8f", 0.2415, 0.0864, 0.7466], ["O", "8f", 0.1154, 0.3212, 0.073], ["O", "8f", 0.1185, 0.1967, 0.6069], ["O", "8f", 0.1332, 0.4375, 0.5792], ["O", "8f", 0.1459, 0.0484, 0.0587]]}}, "notes_on_the_results": {"notes": ["DFT reaches this structure both by itself and after a learned potential has taken the relaxation's first steps. No distortion of lower symmetry was looked for, except any that an order of spins or orbitals brings, so the crystal may be unstable against one.", "The crystal's relaxation moved far from the starting structure.", "Through its 6 O, Li shares edges with 2 Ta, and corners with 8 Ta. Through its 6 O, Ta1 shares edges with 2 Li, and corners with 8 Ta (Ta–O–Ta 130 to 138°). Through its 6 O, Ta2 shares edges with 2 Ta, and corners with 4 Li and 4 Ta (Ta–O–Ta 130 to 138°).", "Another structure of this formula, in space group Pmmn, lies 22 meV per atom above the crystal.", "The relaxed crystal is itself among the listed phases, one from the Materials Project, and the Materials Project or the COD lists a sample in its space group.", "No moments survive from a start with parallel spins.", "The band gap is indirect, from Γ to a point near k = (0.08, 0, −0.29). The least direct gap lies at a point near k = (0.01, 0, −0.18). Here k is in the reciprocal axes of the conventional cell."]}, "run_times": {"relaxation_and_ground_state": ["The learned potential PET-MAD, first guess at the structure, which DFT may not use (24 atoms): 11 s on 4 vCPUs (Intel Xeon).", "r²SCAN single point, 3 runs (24 atoms): from 6 s (24 k-points) to 20 s (36 k-points, spin-polarised) on 4 vCPUs (AMD EPYC), summing to 46 s.", "r²SCAN single point (24 atoms, 144 k-points): 8 s on 16 vCPUs (AMD EPYC).", "r²SCAN relaxation, 2 runs (24 atoms): 6 s (24 k-points, 7 steps) and 9 s (36 k-points, 6 steps) on 16 vCPUs (AMD EPYC).", "r²SCAN single point with band energies, 2 runs (24 atoms, 36 k-points): 6 s (bands at 30 k-points) and 10 s (bands at 79 k-points) on 16 vCPUs (AMD EPYC).", "r²SCAN single point with band energies (24 atoms, 36 k-points, bands at 17 k-points): 11 s on 4 vCPUs (AMD EPYC).", "r²SCAN+SOC single point with band energies (24 atoms, 24 k-points, bands at 13 k-points): 15 s on 16 vCPUs (AMD EPYC).", "Together these used 19 vCPU-minutes."]}}